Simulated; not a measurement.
{"material": "Si₀.₄₃₇₅Ge₀.₅₃₁₂₅Sn₀.₀₃₁₂₅/Ge on Si₀.₂₅Ge₀.₇₅(001)", "family": "junctions of silicon, germanium and tin", "design": {"substrate": "Si0.25Ge0.75", "face": "001", "first": "Si0.4375Ge0.53125Sn0.03125", "second": "Ge"}, "junction": "Si₀.₄₃₇₅Ge₀.₅₃₁₂₅Sn₀.₀₃₁₂₅/Ge on Si₀.₂₅Ge₀.₇₅(001)", "substrate": "Si0.25Ge0.75", "face": "001", "method": "VASP. Each layer is strained to the substrate's lattice and relaxed in r²SCAN+rVV10. Its band edges are HSE06's, plus the shift that spin–orbit coupling gives the valence edge in r²SCAN. A superlattice of the two, relaxed in r²SCAN, lines them up. An alloy's conduction edge is the centre of its lowest unfolded valley. Its valence edge comes from the centre of its cell's three top levels, split again by the standard three-band formula, with its parents' calculated splitting under this strain and the cell's own strength of spin–orbit coupling.", "check_against_measurements": {"summary": "Against 19 measured junctions on (001), the barrier for holes missed by 0.10 eV on average, which passed narrowly. Most were measured by only one laboratory each, 17 have pure silicon as one side, and only three differ in tin, by up to 10%. The four barriers for electrons all join silicon to alloys with at most 35% germanium, so those in germanium-rich or tin alloys are unchecked, as are junctions of germanium with its tin alloys, the (110) face and the gaps.", "properties": {"barrier for holes": {"bar": "met", "least_change_taken_as_resolved": "0.2 eV"}, "barrier for electrons": {"bar": "missed, with only four measured junctions against the six needed, though those were 0.05 eV off on average", "least_change_taken_as_resolved": "0.2 eV"}}}, "limits": "The atoms are at rest and the interfaces abrupt. Each layer is taken as coherent and uniform, whether or not it could be grown so. This method's gaps are mostly too small, by up to about 0.3 eV in cubic III–V compounds, 0.5 in cubic II–VI ones and 0.9 in ZnO, so it can close a narrow gap that is really open. Against the centre of the top levels in cells of 256 atoms, in r²SCAN without spin–orbit coupling, an alloy's valence edge was mostly within 0.04 eV, but up to 0.12 too low in alloys of very unlike anions, whose highest, partly localised level lay up to 0.18 above it. The small cell also mixes the valleys, so the conduction edge can lie 0.3 eV above the cell's lowest level, and is then uncertain by about 0.1.", "definition": "A barrier is the step in energy that a carrier meets in passing from the first layer into the second, as the mean of the superlattice's two interfaces. For electrons it is the second layer's conduction edge less the first's, and for holes the first layer's valence edge less the second's.", "barriers_eV": {"HSE06": {"electrons": 0.172, "holes": -0.318}, "HSE06 with spin–orbit coupling": {"electrons": 0.172, "holes": -0.355}}, "alignment_as_calculated": "of type II, with electrons in the first layer and holes in the second, whose edges lie 0.53 eV apart, though its smaller barrier is near enough to zero for the method's error to change the type", "first_layer": {"material": "Si0.4375Ge0.53125Sn0.03125", "cell": "one special quasirandom structure of 32 atoms", "unstrained_a_by_Vegards_law_A": 5.582, "mean_strain_in_plane_percent": 0.25, "strain_along_growth_axis_percent": -0.37, "mean_tensile_stress_in_plane_GPa": 0.6, "mean_bond_lengths_A": {"Ge–Ge": 2.446, "Ge–Sn": 2.571, "Si–Ge": 2.406, "Si–Si": 2.367, "Si–Sn": 2.528}, "band_gap_eV": {"HSE06": 0.945, "HSE06 with spin–orbit coupling": 0.886}, "HSE06_valleys_above_conduction_edge_eV": {"Δ": [0.1, 0.1, 0.0], "X": [0.18, 0.22, 0.1], "L": [0.36, 0.34, 0.34, 0.35], "Γ": [1.13]}, "splitting_of_top_two_valence_bands_from_its_parents_under_this_strain_eV": 0.023, "small_cells_own_highest_level_above_the_valence_edge_eV": 0.001, "structure_before_relaxing": {"cell_A": [[7.914, 0.0, 0.0], [0.0, 7.914, 0.0], [0.0, 0.0, 11.138]], "symbols": ["Ge", "Ge", "Ge", "Ge", "Ge", "Si", "Ge", "Ge", "Si", "Ge", "Ge", "Si", "Si", "Si", "Si", "Ge", "Ge", "Ge", "Ge", "Si", "Ge", "Si", "Si", "Ge", "Si", "Ge", "Si", "Sn", "Si", "Ge", "Si", "Si"], "positions_A": [[0.0, 0.0, 0.696], [1.978, 0.0, 2.088], [1.978, 1.978, 3.481], [0.0, 1.978, 4.873], [0.0, 0.0, 6.265], [1.978, 0.0, 7.657], [1.978, 1.978, 9.049], [0.0, 1.978, 10.442], [0.0, 3.957, 0.696], [1.978, 3.957, 2.088], [1.978, 5.935, 3.481], [0.0, 5.935, 4.873], [0.0, 3.957, 6.265], [1.978, 3.957, 7.657], [1.978, 5.935, 9.049], [0.0, 5.935, 10.442], [3.957, 0.0, 0.696], [5.935, 0.0, 2.088], [5.935, 1.978, 3.481], [3.957, 1.978, 4.873], [3.957, 0.0, 6.265], [5.935, 0.0, 7.657], [5.935, 1.978, 9.049], [3.957, 1.978, 10.442], [3.957, 3.957, 0.696], [5.935, 3.957, 2.088], [5.935, 5.935, 3.481], [3.957, 5.935, 4.873], [3.957, 3.957, 6.265], [5.935, 3.957, 7.657], [5.935, 5.935, 9.049], [3.957, 5.935, 10.442]]}, "structure_after_relaxing": {"cell_A": [[7.914, 0.0, 0.0], [0.0, 7.914, 0.0], [0.0, 0.0, 11.123]], "symbols": ["Ge", "Ge", "Ge", "Ge", "Ge", "Si", "Ge", "Ge", "Si", "Ge", "Ge", "Si", "Si", "Si", "Si", "Ge", "Ge", "Ge", "Ge", "Si", "Ge", "Si", "Si", "Ge", "Si", "Ge", "Si", "Sn", "Si", "Ge", "Si", "Si"], "positions_A": [[-0.003, 0.016, 0.66], [1.969, 0.013, 2.07], [2.009, 1.993, 3.501], [0.005, 2.004, 4.912], [-0.008, -0.038, 6.295], [1.969, -0.019, 7.69], [1.954, 1.991, 9.011], [-0.03, 2.008, 10.41], [-0.006, 3.947, 0.654], [1.97, 3.945, 2.01], [1.864, 5.923, 3.426], [-0.024, 5.907, 4.878], [0.017, 3.99, 6.272], [1.967, 3.973, 7.639], [2.009, 5.921, 9.011], [0.004, 5.911, 10.382], [3.963, -0.039, 0.663], [5.951, -0.016, 2.099], [5.907, 1.997, 3.509], [3.953, 2.005, 4.92], [3.962, 0.105, 6.367], [5.944, 0.007, 7.716], [5.952, 1.965, 9.032], [3.982, 2.003, 10.409], [3.967, 3.992, 0.652], [5.949, 3.977, 2.039], [6.05, 5.92, 3.432], [3.978, 5.915, 4.881], [3.936, 3.855, 6.347], [5.946, 3.944, 7.665], [5.907, 5.943, 9.034], [3.955, 5.909, 10.383]]}}, "second_layer": {"material": "Ge", "cell": "four atoms", "unstrained_a_by_Vegards_law_A": 5.65, "mean_strain_in_plane_percent": -0.96, "strain_along_growth_axis_percent": 0.76, "mean_tensile_stress_in_plane_GPa": -1.5, "mean_bond_lengths_A": {"Ge–Ge": 2.437}, "band_gap_eV": {"HSE06": 0.8, "HSE06 with spin–orbit coupling": 0.704}, "HSE06_valleys_above_conduction_edge_eV": {"L": [0.0, 0.0, 0.0, 0.0], "Δ": [0.13, 0.13, 0.3], "Γ": [0.17], "X": [0.34, 0.34, 0.48]}, "r2SCAN_splitting_of_top_two_valence_bands_eV": 0.078, "structure_before_relaxing": {"cell_A": [[3.957, 0.0, 0.0], [0.0, 3.957, 0.0], [0.0, 0.0, 5.701]], "symbols": ["Ge", "Ge", "Ge", "Ge"], "positions_A": [[0.0, 0.0, 0.713], [1.978, 0.0, 2.138], [1.978, 1.978, 3.563], [0.0, 1.978, 4.989]]}, "structure_after_relaxing": {"cell_A": [[3.957, 0.0, 0.0], [0.0, 3.957, 0.0], [0.0, 0.0, 5.693]], "symbols": ["Ge", "Ge", "Ge", "Ge"], "positions_A": [[0.0, -0.0, 0.712], [1.978, 0.0, 2.135], [1.978, 1.978, 3.558], [-0.0, 1.978, 4.981]]}}, "superlattice_before_relaxing": {"cell_A": [[7.914, 0.0, 0.0], [0.0, 7.914, 0.0], [0.0, 0.0, 33.763]], "symbols": ["Ge", "Ge", "Ge", "Ge", "Ge", "Si", "Ge", "Ge", "Si", "Ge", "Ge", "Si", "Si", "Si", "Si", "Ge", "Ge", "Ge", "Ge", "Si", "Ge", "Si", "Si", "Ge", "Si", "Ge", "Si", "Sn", "Si", "Ge", "Si", "Si", "Ge", "Ge", "Ge", "Ge", "Si", "Ge", "Ge", "Si", "Ge", "Ge", "Ge", "Si", "Si", "Ge", "Si", "Sn", "Ge", "Ge", "Ge", "Ge", "Ge", "Ge", "Ge", "Ge", "Ge", "Ge", "Ge", "Ge", "Ge", "Ge", "Ge", "Ge", "Ge", "Ge", "Ge", "Ge", "Ge", "Ge", "Ge", "Ge", "Ge", "Ge", "Ge", "Ge", "Ge", "Ge", "Ge", "Ge", "Ge", "Ge", "Ge", "Ge", "Ge", "Ge", "Ge", "Ge", "Ge", "Ge", "Ge", "Ge", "Ge", "Ge", "Ge", "Ge"], "positions_A": [[7.911, 0.016, 0.66], [1.969, 0.013, 2.07], [2.009, 1.993, 3.501], [0.005, 2.004, 4.912], [7.906, 7.876, 6.295], [1.969, 7.895, 7.69], [1.954, 1.991, 9.011], [7.884, 2.008, 10.41], [7.908, 3.947, 0.654], [1.97, 3.945, 2.01], [1.864, 5.923, 3.426], [7.889, 5.907, 4.878], [0.017, 3.99, 6.272], [1.967, 3.973, 7.639], [2.009, 5.921, 9.011], [0.004, 5.911, 10.382], [3.963, 7.875, 0.663], [5.951, 7.898, 2.099], [5.907, 1.997, 3.509], [3.953, 2.005, 4.92], [3.962, 0.105, 6.367], [5.944, 0.007, 7.716], [5.952, 1.965, 9.032], [3.982, 2.003, 10.409], [3.967, 3.992, 0.652], [5.949, 3.977, 2.039], [6.05, 5.92, 3.432], [3.978, 5.915, 4.881], [3.936, 3.855, 6.347], [5.946, 3.944, 7.665], [5.907, 5.943, 9.034], [3.955, 5.909, 10.383], [7.911, 0.016, 11.783], [1.969, 0.013, 13.193], [2.009, 1.993, 14.624], [0.005, 2.004, 16.035], [7.908, 3.947, 11.777], [1.97, 3.945, 13.133], [1.864, 5.923, 14.55], [7.889, 5.907, 16.001], [3.963, 7.875, 11.786], [5.951, 7.898, 13.222], [5.907, 1.997, 14.632], [3.953, 2.005, 16.043], [3.967, 3.992, 11.775], [5.949, 3.977, 13.162], [6.05, 5.92, 14.555], [3.978, 5.915, 16.004], [0.0, 0.0, 17.396], [1.978, 0.0, 18.819], [1.978, 1.978, 20.243], [0.0, 1.978, 21.666], [0.0, 0.0, 23.089], [1.978, 0.0, 24.512], [1.978, 1.978, 25.935], [0.0, 1.978, 27.359], [0.0, 0.0, 28.782], [1.978, 0.0, 30.205], [1.978, 1.978, 31.628], [0.0, 1.978, 33.051], [0.0, 3.957, 17.396], [1.978, 3.957, 18.819], [1.978, 5.935, 20.243], [0.0, 5.935, 21.666], [0.0, 3.957, 23.089], [1.978, 3.957, 24.512], [1.978, 5.935, 25.935], [0.0, 5.935, 27.359], [0.0, 3.957, 28.782], [1.978, 3.957, 30.205], [1.978, 5.935, 31.628], [0.0, 5.935, 33.051], [3.957, 0.0, 17.396], [5.935, 0.0, 18.819], [5.935, 1.978, 20.243], [3.957, 1.978, 21.666], [3.957, 0.0, 23.089], [5.935, 0.0, 24.512], [5.935, 1.978, 25.935], [3.957, 1.978, 27.359], [3.957, 0.0, 28.782], [5.935, 0.0, 30.205], [5.935, 1.978, 31.628], [3.957, 1.978, 33.051], [3.957, 3.957, 17.396], [5.935, 3.957, 18.819], [5.935, 5.935, 20.243], [3.957, 5.935, 21.666], [3.957, 3.957, 23.089], [5.935, 3.957, 24.512], [5.935, 5.935, 25.935], [3.957, 5.935, 27.359], [3.957, 3.957, 28.782], [5.935, 3.957, 30.205], [5.935, 5.935, 31.628], [3.957, 5.935, 33.051]]}, "superlattice_after_relaxing": {"cell_A": [[7.914, 0.0, 0.0], [0.0, 7.914, 0.0], [0.0, 0.0, 33.763]], "symbols": ["Ge", "Ge", "Ge", "Ge", "Ge", "Si", "Ge", "Ge", "Si", "Ge", "Ge", "Si", "Si", "Si", "Si", "Ge", "Ge", "Ge", "Ge", "Si", "Ge", "Si", "Si", "Ge", "Si", "Ge", "Si", "Sn", "Si", "Ge", "Si", "Si", "Ge", "Ge", "Ge", "Ge", "Si", "Ge", "Ge", "Si", "Ge", "Ge", "Ge", "Si", "Si", "Ge", "Si", "Sn", "Ge", "Ge", "Ge", "Ge", "Ge", "Ge", "Ge", "Ge", "Ge", "Ge", "Ge", "Ge", "Ge", "Ge", "Ge", "Ge", "Ge", "Ge", "Ge", "Ge", "Ge", "Ge", "Ge", "Ge", "Ge", "Ge", "Ge", "Ge", "Ge", "Ge", "Ge", "Ge", "Ge", "Ge", "Ge", "Ge", "Ge", "Ge", "Ge", "Ge", "Ge", "Ge", "Ge", "Ge", "Ge", "Ge", "Ge", "Ge"], "positions_A": [[7.91, 0.035, 0.655], [1.959, 0.022, 2.08], [2.004, 1.99, 3.522], [0.007, 2.005, 4.932], [7.906, 7.872, 6.298], [1.971, 7.893, 7.682], [1.957, 1.993, 8.994], [7.884, 2.01, 10.389], [7.914, 3.926, 0.652], [1.962, 3.934, 2.027], [1.857, 5.924, 3.425], [7.889, 5.907, 4.878], [0.018, 3.995, 6.273], [1.97, 3.977, 7.628], [2.009, 5.92, 8.997], [0.005, 5.909, 10.363], [3.97, 7.903, 0.704], [5.964, 7.913, 2.115], [5.915, 1.998, 3.534], [3.954, 2.004, 4.928], [3.964, 0.099, 6.362], [5.944, 0.005, 7.711], [5.951, 1.966, 9.017], [3.982, 2.005, 10.392], [3.966, 3.964, 0.695], [5.962, 3.959, 2.049], [6.06, 5.918, 3.423], [3.982, 5.915, 4.866], [3.937, 3.859, 6.338], [5.945, 3.947, 7.656], [5.907, 5.943, 9.022], [3.954, 5.907, 10.362], [7.913, 0.014, 11.758], [1.97, 0.011, 13.165], [2.013, 1.993, 14.59], [-0.003, 1.988, 15.975], [7.906, 3.949, 11.757], [1.97, 3.946, 13.105], [1.865, 5.921, 14.523], [7.886, 5.928, 15.961], [3.961, 7.873, 11.757], [5.947, 7.892, 13.184], [5.9, 1.99, 14.586], [3.957, 1.989, 16.003], [3.966, 3.995, 11.752], [5.946, 3.98, 13.137], [6.043, 5.925, 14.528], [3.976, 5.929, 15.986], [-0.008, -0.027, 17.363], [1.951, 0.017, 18.831], [1.939, 1.977, 20.275], [0.0, 1.977, 21.73], [-0.001, -0.016, 23.114], [1.982, -0.005, 24.523], [1.979, 1.976, 25.941], [0.001, 1.975, 27.365], [0.003, 0.001, 28.797], [1.986, -0.001, 30.22], [1.998, 1.987, 31.628], [-0.005, 2.01, 33.003], [-0.009, 3.985, 17.38], [1.951, 3.942, 18.841], [1.981, 5.939, 20.241], [-0.002, 5.937, 21.665], [-0.001, 3.973, 23.113], [1.982, 3.962, 24.525], [1.982, 5.937, 25.948], [0.002, 5.938, 27.368], [0.004, 3.955, 28.783], [1.986, 3.958, 30.2], [1.981, 5.926, 31.635], [0.003, 5.909, 33.063], [3.956, 0.115, 17.461], [5.955, 0.022, 18.839], [5.97, 1.976, 20.287], [3.952, 1.977, 21.662], [3.954, 0.002, 23.093], [5.93, -0.004, 24.522], [5.935, 1.976, 25.942], [3.957, 1.975, 27.365], [3.958, -0.003, 28.791], [5.933, -0.005, 30.215], [5.922, 1.988, 31.611], [3.969, 2.004, 33.074], [3.957, 3.845, 17.478], [5.955, 3.936, 18.851], [5.928, 5.939, 20.242], [3.954, 5.937, 21.672], [3.955, 3.955, 23.093], [5.93, 3.961, 24.525], [5.932, 5.937, 25.949], [3.956, 5.939, 27.366], [3.957, 3.961, 28.775], [5.933, 3.961, 30.192], [5.941, 5.925, 31.632], [3.962, 5.906, 33.057]]}, "run_times": ["r²SCAN+rVV10 relaxation of a strained layer in VASP, 2 runs (4 to 32 atoms): 183 to 1,137 s each on 16 vCPUs (Intel Xeon).", "r²SCAN and HSE06 levels of a strained layer in VASP, 2 runs (4 to 32 atoms): 183 to 1,398 s each on 16 vCPUs (Intel Xeon).", "r²SCAN levels of a strained layer, without and with spin–orbit coupling, in VASP, 2 runs (4 to 32 atoms): 90 to 502 s each on 16 vCPUs (AMD EPYC).", "r²SCAN relaxation of the superlattice in VASP (96 atoms): 1,568 s on 60 vCPUs (Intel Xeon)."]}